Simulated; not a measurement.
{"formula": "BaSrCu", "space_group": "Pm", "property": "magnetic moments under pressure", "method": {"name": "r²SCAN+rVV10, from cells of slightly less and more volume with the shape and atoms relaxed, at 0 K", "program": "dft", "known_error": "In our tests of r²SCAN on three strongly magnetic metals, the net moment's fall with pressure was within 12% of the measured one in two of them, but three times too small in YFe₂, and in 29 crystals whose d ln m/d ln V was 1 or more, another meta-GGA found no magnetic order in half, and typically differed by a factor of two in the rest."}, "notes": ["Its molecules, chains or layers are only weakly bound to one another, so the modulus, and any slope per GPa, is rough."], "caution": "Some of these results are doubtful; see the notes after them.", "values": {"log_moment_slope_with_log_volume": null, "hydrostatic_bulk_modulus_GPa": 13.6}, "structure": {"cell": {"a": 7.678, "b": 4.35, "c": 8.18, "beta": 109.1}, "sites": [["Ba", "1a", 0, 0, 0], ["Ba", "1a", 0.1584, 0, 0.5252], ["Sr", "1b", 0.503, 0.5, 0.0247], ["Sr", "1b", 0.6521, 0.5, 0.5366], ["Cu", "1a", 0.407, 0, 0.2728], ["Cu", "1b", 0.2685, 0.5, 0.2689]], "relaxed_in": "r²SCAN+rVV10", "starting_structure": "a calculated one from the Alexandria database"}, "ground_state": {"method": "r²SCAN+rVV10", "program": "dft", "energy_above_hull_meV_per_atom": 63, "magnetic_order": "ferromagnetic", "kind_of_order_is_decided_in_this_method": false}, "notes_on_the_results": {"notes": ["With 2% less and more volume (steps of 0.02 in ln V), and the shape and atoms relaxed, in the same magnetic order, the pressure changes by +0.28 and −0.27 GPa, which is a bulk modulus of 13.6 GPa. Each 1% of volume changes a by 0.47%, b by 0.17% and c by 0.39%, and the angles too.", "The integral of the spin density's size, which is 0.23 μB per atom, changes by +1.94% when squeezed and by −0.97% when stretched. Those make no single slope, as where the spin state changes. The squeezed side alone gives a d ln m/d ln V of −0.97 and the stretched side −0.49, and neither counts as a result.", "The remaining notes are on the crystal's structure and ground state.", "The magnetic order is undecided, since no order with opposed spins was tried. DFT often gives a metal weak moments that the real one lacks, so this one's may not be real."]}, "run_times": {"this_property": ["r²SCAN+rVV10 relaxation in a fixed cell, 9 runs (6 atoms, 360 k-points, spin-polarised): from 2.6 min (1 step) to 5.5 min (3 steps) on 16 vCPUs (Intel Xeon), summing to 37 min."]}}